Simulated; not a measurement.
{"series": "Loss of dmp from M(dmp)2 as a radical, in the gas", "what_changes": "the central atom, M", "about": "These values are gathered from the members' own records, and the series may have further members that aren't given here. A pair of members is compared in the methods that have both. The methods disagree on it if two put it in opposite orders, each by more than any stated margin, and it's otherwise too close to tell if one is within that margin. Signs are counted likewise. A percentage is null where the mean size is within the margin. Agreement between methods doesn't show that they're right.", "quantities": [{"quantity": "the reaction's enthalpy at 298 K, in kJ/mol", "methods_and_checks": [{"for": ["Mg(dmp)2", "Ca(dmp)2", "Sr(dmp)2", "Zn(dmp)2", "Ge(dmp)2", "Sn(dmp)2"], "about": "Single points, in Gaussian bases, on PBE0-D3(BJ) structures, with shared vibrational and spin–orbit terms. CCSD(T) is in a triple-zeta basis, with MP2's correction to quadruple zeta. A member may never have been made. The check that follows covers only the members that are marked as within it. On 36 measured main-group bond enthalpies (nearly all to H, halogens or alkyls, and none of them to Ga or In), ωB97M-V is off by a mean of 10 kJ/mol (3.1%), and passes the marks that were set beforehand."}, {"for": ["Mn(dmp)2", "Fe(dmp)2", "Ru(dmp)2", "Co(dmp)2", "Ni(dmp)2", "Pd(dmp)2", "Pt(dmp)2", "Cu(dmp)2"], "about": "Single points, in Gaussian bases, on PBE0-D3(BJ) structures, with shared vibrational and spin–orbit terms. CCSD(T) is in a triple-zeta basis, with MP2's correction to quadruple zeta. A member may never have been made. The check that follows covers only the members that are marked as within it. On 30 measured transition metals' bond enthalpies (nearly all to F, Cl or methyl, and none of them to Zr or Hf), ωB97M-V is off by a mean of 18 kJ/mol (4.8%), and passes the marks that were set beforehand."}], "members": [{"member": "Mg(dmp)2", "ωB97M-V": 334.3, "PBE0-D3(BJ)": 303.5, "r²SCAN-D4": 292.5, "ωB97M(2)": 323.7, "CCSD(T)": 329.7}, {"member": "Ca(dmp)2", "ωB97M-V": 289.2, "PBE0-D3(BJ)": 261.0, "r²SCAN-D4": 249.5, "ωB97M(2)": 275.9, "CCSD(T)": 287.1}, {"member": "Sr(dmp)2", "ωB97M-V": 255.1, "PBE0-D3(BJ)": 230.7, "r²SCAN-D4": 220.9, "ωB97M(2)": 242.5, "CCSD(T)": 254.8}, {"member": "Mn(dmp)2", "ωB97M-V": 322.7, "PBE0-D3(BJ)": 297.6, "r²SCAN-D4": 287.2, "ωB97M(2)": 311.2}, {"member": "Fe(dmp)2", "note": "The methods disagree on the spin of Fe(dmp)2: the triplet is lower in ωB97M(2). Every value is for the quintet. In ωB97M-V, Fe(dmp) is a mixture of spins (⟨S²⟩ is 4.05, against 3.75 for a pure quartet), and its energy isn't corrected for that. The methods disagree on the spin of Fe(dmp): the sextet is lower in PBE0-D3(BJ). Every value is for the quartet.", "ωB97M-V": 327.8, "PBE0-D3(BJ)": 322.0, "r²SCAN-D4": 297.0, "ωB97M(2)": 327.9}, {"member": "Ru(dmp)2", "note": "ωB97M-V's reaction energy is 35 kJ/mol below CCSD(T)'s 425 (both electronic), so the main value is unsure. In ωB97M-V the quartet of Ru(dmp) is only 19 kJ/mol higher, which is too little to be sure of its spin. CCSD(T) is unsure for Ru(dmp), whose T1 diagnostic is 0.049. Its own record has more doubts.", "ωB97M-V": 376.2, "PBE0-D3(BJ)": 370.4, "r²SCAN-D4": 375.0, "ωB97M(2)": 413.3, "CCSD(T)": 411.4}, {"member": "Co(dmp)2", "note": "The reaction energy by ωB97M(2) lies 45 kJ/mol outside the range of ωB97M-V, PBE0-D3(BJ) and r²SCAN-D4. Either side may be wrong, as where one determinant describes a species badly. The methods disagree on the spin of Co(dmp)2: the quartet is lower in PBE0-D3(BJ). Every value is for the doublet.", "ωB97M-V": 308.9, "PBE0-D3(BJ)": 287.7, "r²SCAN-D4": 305.0, "ωB97M(2)": 353.6}, {"member": "Ni(dmp)2", "note": "ωB97M-V's reaction energy is 53 kJ/mol below CCSD(T)'s 365 (both electronic), so the main value is unsure. The DFT code warned of Ni(dmp) in CCSD(T) (large singles), so that method's value is less sure. Its own record has more doubts.", "ωB97M-V": 295.6, "PBE0-D3(BJ)": 282.1, "r²SCAN-D4": 312.8, "ωB97M(2)": 371.3, "CCSD(T)": 348.6}, {"member": "Pd(dmp)2", "note": "ωB97M-V's reaction energy is 32 kJ/mol below CCSD(T)'s 381 (both electronic), so the main value is unsure.", "ωB97M-V": 333.5, "PBE0-D3(BJ)": 325.6, "r²SCAN-D4": 332.9, "ωB97M(2)": 364.4, "CCSD(T)": 365.9}, {"member": "Pt(dmp)2", "ωB97M-V": 423.3, "PBE0-D3(BJ)": 407.9, "r²SCAN-D4": 396.3, "ωB97M(2)": 448.1, "CCSD(T)": 434.5}, {"member": "Cu(dmp)2", "ωB97M-V": 203.2, "PBE0-D3(BJ)": 200.9, "r²SCAN-D4": 214.3, "ωB97M(2)": 199.5}, {"member": "Zn(dmp)2", "ωB97M-V": 329.6, "PBE0-D3(BJ)": 309.8, "r²SCAN-D4": 300.8, "ωB97M(2)": 335.6, "CCSD(T)": 346.2}, {"member": "Ge(dmp)2", "ωB97M-V": 281.0, "PBE0-D3(BJ)": 266.5, "r²SCAN-D4": 253.4, "ωB97M(2)": 286.4, "CCSD(T)": 280.4}, {"member": "Sn(dmp)2", "ωB97M-V": 268.4, "PBE0-D3(BJ)": 251.9, "r²SCAN-D4": 240.5, "ωB97M(2)": 272.3, "CCSD(T)": 268.3}], "agreement": {"margin": 4.0, "all methods": {"on_each_member's_sign": {"agree": 14, "disagree": 0}, "on_each_pair's_order": {"agree": 73, "disagree": 14, "too_close_to_tell": 4}}, "PBE0-D3(BJ) against ωB97M-V": {"on_each_member's_sign": {"agree": 14, "disagree": 0}, "on_each_pair's_order": {"agree": 84, "disagree": 3, "too_close_to_tell": 4}, "mean_difference": -16.5, "mean_absolute_difference_as_percent_of_the_mean_size": 5.3, "mean_absolute_difference_in_changes_between_members_as_percent_of_their_mean_size": 17.6}, "r²SCAN-D4 against ωB97M-V": {"on_each_member's_sign": {"agree": 14, "disagree": 0}, "on_each_pair's_order": {"agree": 76, "disagree": 11, "too_close_to_tell": 4}, "mean_difference": -19.3, "mean_absolute_difference_as_percent_of_the_mean_size": 7.5, "mean_absolute_difference_in_changes_between_members_as_percent_of_their_mean_size": 36.8}, "ωB97M(2) against ωB97M-V": {"on_each_member's_sign": {"agree": 14, "disagree": 0}, "on_each_pair's_order": {"agree": 74, "disagree": 13, "too_close_to_tell": 4}, "mean_difference": 12.6, "mean_absolute_difference_as_percent_of_the_mean_size": 6.4, "mean_absolute_difference_in_changes_between_members_as_percent_of_their_mean_size": 49.0}, "CCSD(T) against ωB97M-V": {"on_each_member's_sign": {"agree": 10, "disagree": 0}, "on_each_pair's_order": {"agree": 40, "disagree": 2, "too_close_to_tell": 3}, "mean_difference": 14.1, "mean_absolute_difference_as_percent_of_the_mean_size": 4.9, "mean_absolute_difference_in_changes_between_members_as_percent_of_their_mean_size": 37.3}}}]}